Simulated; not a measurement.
{"formula": "CsCl", "space_group": "Pm-3m", "property": "an insulator's optical gap, which is its quasiparticle gap less the exciton's binding", "method": {"name": "G₀W₀ with the Bethe–Salpeter equation, starting from the crystal as relaxed in r²SCAN+rVV10", "program": "dft", "as_run": ["Optical gap by G₀W₀ and the Bethe–Salpeter equation, in the DFT code, from r²SCAN's states on its structure from r²SCAN+rVV10. Spin–orbit coupling, phonons and the ions' screening are left out."], "by_quantity": ["optical gap: G₀W₀ and the Bethe–Salpeter equation, for the lowest exciton, which may be dark or indirect"], "in_general": "The lowest singlet exciton's binding energy is taken off G₀W₀'s gap from r²SCAN, which copper can make 1 eV too low. Spin–orbit coupling, phonons and the ions' screening are left out. The result missed 45 measured optical gaps above 3 eV by 0.4 eV on average, against HSE06's 0.8. It was 0.3 eV too high in d⁰ and f⁰ oxides under 5 eV, probably partly because our basis is incomplete, and averaged 0.3 too low above 5 eV. The DFT code calculates the quasiparticle levels and solves the equation. Our own scripts extrapolate both in k-points and basis, subtract the binding from the gap, and use the Wannier–Mott formula for an exciton that is too wide.", "caveats": ["No parameter was fitted to measurement, but r²SCAN is G₀W₀'s usual start here because it came nearest to measured gaps in tests, which may have included this crystal."]}, "notes": ["Optical gap by G₀W₀ and the Bethe–Salpeter equation, in the DFT code, from r²SCAN's states on its structure from r²SCAN+rVV10. Spin–orbit coupling, phonons and the ions' screening are left out."], "structure": {"cell": {"a": 4.085}, "sites": [["Cs", "1a", 0, 0, 0], ["Cl", "1b", 0.5, 0.5, 0.5]], "relaxed_in": "r²SCAN+rVV10", "starting_structure": "a measured one from the Crystallography Open Database"}, "values": {"optical_gap_by_G₀W₀_and_the_Bethe–Salpeter_equation_in_eV": 7.6, "energy_of_the_lowest_direct_exciton_by_G₀W₀_and_the_Bethe–Salpeter_equation_in_eV": 7.6, "excess_of_the_least_direct_gap_over_the_band_gap_by_G₀W₀_before_the_exciton_in_eV": 0, "binding_energy_of_the_exciton_that_the_optical_gap_counts_in_eV": 0.8, "band_gap_by_G₀W₀_before_the_exciton_in_eV": 8.4, "is_found_to_have_a_dark_or_weak_lowest_exciton_with_no_bright_line_within_0.4_eV_(counted_as_no_if_its_brightness_isn't_calculated)": false}, "notes_on_the_results": {"notes": ["Band gap by G₀W₀: 8.40 eV, direct, at Γ.", "On r²SCAN's bands, all moved by one shift, the equation binds the lowest singlet exciton by 0.83 eV below the least direct gap, with an electronic permittivity of 2.53 in the random-phase approximation, after numerical corrections to the 0.87 and 0.82 eV that meshes of 128 and 256 k-points give. On G₀W₀'s own levels, by a run on a coarse mesh, that becomes 0.80 eV.", "The lowest singlet (3 states alike) is bright.", "Optical gap: 7.60 eV, with a numerical error of about 0.07 eV."], "on_the_method": {"uncertainty_of_the_calculation": {"optical gap": "0.07 eV"}}}, "run_times": {"this_calculation": ["G₀W₀@r²SCAN quasiparticle energies with their ground state, 5 runs (2 atoms): from 7 s (2×2×2 k-mesh, 163 bands, 100 eV screening cutoff) to 7.4 min (2×2×2 k-mesh, 1,246 bands, 400 eV screening cutoff) on 4 vCPUs (Intel Xeon), summing to 10 min.", "G₀W₀@r²SCAN quasiparticle energies with their ground state (2 atoms, 2×2×2 k-mesh, 2,283 bands, 600 eV screening cutoff): 4.5 min on 16 vCPUs (Intel Xeon).", "r²SCAN+rVV10 single point with band energies (2 atoms, 128 k-points, bands at 10 k-points): 2 s on 4 vCPUs (Intel Xeon).", "r²SCAN single point, 2 runs (2 atoms): 3 s (128 k-points) and 4 s (9×9×9 k-mesh) on 4 vCPUs (Intel Xeon).", "r²SCAN single point with band energies, 4 runs (2 atoms): from 1 s (128 k-points, bands at 2 k-points) to 4 s (9×9×9 k-mesh, bands at 53 k-points) on 4 vCPUs (Intel Xeon), summing to 10 s.", "r²SCAN DFPT permittivity and Born charges with their ground state (2 atoms, 256 k-points): 10 s on 4 vCPUs (Intel Xeon).", "BSE@r²SCAN singlet and triplet excitons with their ground state and RPA screening, 5 runs (2 atoms): from 3 s (5×5×5 k-mesh, 3 valence and 4 conduction bands, 55 empty bands in the screening, 50 eV screening cutoff) to 8 s (5×5×5 k-mesh, 6 valence and 13 conduction bands, 179 empty bands in the screening, 110 eV screening cutoff) on 16 vCPUs (AMD EPYC), summing to 29 s.", "BSE@G₀W₀@r²SCAN singlet exciton with its quasiparticle energies and ground state (2 atoms, 128 k-points, 3 valence and 4 conduction bands, 155 empty bands in the screening, 100 eV screening cutoff): 13 s on 16 vCPUs (Intel Xeon).", "Together these used 2.1 vCPU-hours."]}}